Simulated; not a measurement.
{"formula": "LiYbNb2O6F", "space_group": "I-4m2", "property": "plasma frequency and Fermi velocity", "method": {"name": "r²SCAN", "program": "The DFT code and BoltzTraP2 26.3.1", "known_error": "In our tests on 28 metals, its plasma frequencies missed the measured ones by 13% in the median and were mostly too high, most of all in the magnets Fe and FeSn, at 1.7 and 2.6 times the measured."}, "notes": ["BoltzTraP2 interpolated the bands from 335 irreducible k-points. The sums over the Fermi surface are at 300 K, without spin–orbit coupling. The plasma frequency is Drude's, unscreened. All electrons are taken to have one mean free path λ, which isn't calculated. Correlations that make electrons heavier are left out.", "These are the figures of the magnetic order that is given, and can change much with that order.", "The remaining notes are on the crystal's structure and ground state.", "r²SCAN binds trivalent Yb too weakly, by about 0.6 eV for each Yb atom beyond its usual error, and divalent YbCl₂ by 0.4, in our tests against measurement. It also puts Yb's filled 4f levels too high, which narrows the gap of a compound of divalent Yb or closes it.", "r²SCAN can give a metal moments that are too large, or that the real one lacks, and can choose the wrong order."], "caution": "Some of these results are doubtful; see the notes after them.", "structure": {"cell": {"a": 3.818, "c": 19.876}, "sites": [["Li", "2a", 0, 0, 0], ["Yb", "2c", 0, 0.5, 0.25], ["Nb", "4f", 0, 0.5, 0.6348], ["O", "4e", 0, 0, 0.1624], ["O", "4e", 0, 0, 0.3357], ["O", "4f", 0, 0.5, 0.5456], ["F", "2d", 0, 0.5, 0.75]], "relaxed_in": "r²SCAN", "starting_structure": "a calculated one from the Alexandria database"}, "values": {"plasma_frequency_eV": 1.63, "rms_fermi_velocity_1e5_m_per_s": 1.32, "resistivity_times_mean_free_path_1e-16_ohm_m2": 63.1, "lowest_plasma_frequency_eV": 0.1, "highest_plasma_frequency_eV": 1.99, "resistivity_times_mean_free_path_along_best_axis_1e-16_ohm_m2": 42.5, "resistivity_times_mean_free_path_along_worst_axis_1e-16_ohm_m2": null, "spin_polarisation_of_current_percent": 19}, "ground_state": {"method": "r²SCAN", "program": "dft", "energy_above_hull_meV_per_atom": 90, "magnetic_order": "ferromagnetic", "kind_of_order_is_decided_in_this_method": false}, "notes_on_the_results": {"notes": ["The plasma frequency is 1.99 eV in the ab plane and 0.10 along c, with a root mean square of 1.63.", "The resistivity times λ is 42.5 × 10⁻¹⁶ Ω m² in the ab plane and 2000 along c, with a harmonic mean of 63.1. A product of over 999 isn't given as a value, since it is only rough, and the k-mesh's noise can make it far too low.", "The mean plasma frequency is 1.25 eV for the majority spin and 1.04 eV for the minority spin, which add in squares. In these sums the two spins have 0.03 and 0.73 states per eV and atom, with root-mean-square velocities of 4.79 and 0.86 × 10⁵ m/s. With one relaxation time, the current's spin polarisation is 19%, in favour of the majority spin.", "A plasma frequency under 0.2 eV may be mostly the k-mesh's noise.", "The remaining notes are on the crystal's structure and ground state.", "The magnetic order is undecided, since the lowest states are too close to rank with confidence.", "With an open 4f shell on Yb, the crystal may really have a gap: in our tests r²SCAN left none in NaYbS₂, to which HSE06 gave 2.2 eV.", "Spin–orbit coupling takes the ground state's largest spin moment from 0.30 to 0.20 μB."]}, "run_times": {"this_property": ["r²SCAN single point with band energies, 5 runs (11 atoms, 675 k-points, spin-polarised): from 14 s (bands at 157 k-points) to 92 s (bands at 320 k-points) on 16 vCPUs, summing to 3.0 min.", "BoltzTraP2, band interpolation and Boltzmann transport, 3 runs (11 atoms, 8 bands): from 6 s (65 irreducible k-points) to 6 s (335 irreducible k-points) on 4 vCPUs (AMD EPYC), summing to 18 s.", "Together these used 49 vCPU-minutes."]}}